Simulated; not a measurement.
{"property": "how strain changes a point defect's energies", "host": "fluorite-type CoSi2", "formula": "CoSi2", "defect": "Re on a site of Co", "symbol": "Re_Co", "method": "Plane-wave PAW DFT, in a supercell of 96 sites with 6×6×6 k-points, Methfessel–Paxton smearing of 0.2 eV and the defect's own symmetry, at 0 K and without vibrations, dispersion or spin–orbit coupling. It started on that site and was rattled and relaxed, and no other site was searched. PBEsol relaxed the atoms to 0.005 eV/Å without strain, and to 0.01 at each strain of the series. r²SCAN and RPBE each moved the atoms again, without strain. Each method has its own lattice and elastic constants, and its cutoff's middle is 390 eV in PBEsol, 570 eV in r²SCAN and 390 eV in RPBE. Each relaxed cell was searched for lower electronic states of that symmetry. A strained one starts from the unstrained structure and magnetic order, so another form may come lower under strain. Dipoles come from the stress less the perfect supercell's, averaged over the defect's own symmetry.", "known_error": "On about 4×4×4 k-points the main method (PBEsol, or RPBE in Fe, Co and Ni) missed 63 measured volumes of solutes and vacancies in elemental metals by just over 25% of their mean size on average, with every clear sign right, which narrowly fails a mark that was set beforehand. It was worst in iron and for both vacancies that were checked, whose contractions came out about twice the measured ones. No compound was checked. The series' departures from straight lines depend on the k-mesh, and are unsure.", "definitions": "Strain and stress are positive in tension. The conventional cell's a lies along x and its b in the plane of x and y, and tensors are listed as xx, yy, zz, yz, xz and xy. The elastic dipole is minus the formation energy's slope in the strain, with the atoms' chemical potentials fixed. The relaxation volume is that energy's slope in the pressure, where 1 Å³ is 6.24 meV/GPa. It's the crystal's change of volume at a fixed number of sites. An atom's listed neighbours are only its nearest, and may leave out bonds that are over about a tenth longer. Under biaxial strain the crystal is a film on the named plane with a free face, and under uniaxial stress a bar along the named direction with free sides, both by linear elasticity. Planes or directions that are alike in PBEsol are listed apart where another method tells them apart. They may be alike only by chance. Otherwise that method's state has less symmetry, or a slight distortion was averaged away in PBEsol, and then which of them is singled out is arbitrary. Slopes are for the printed orientation under each equivalent plane or direction. The series takes at each sign the one that lowers the energy most, as if the defect could turn.", "notes": ["At a biaxial strain of -1% in PBEsol, the defect may have changed its form, as its energy is 15 meV lower than the stresses account for."], "host_crystal": {"space_group": "Fm-3m", "a_b_c_Å": {"PBEsol": [5.312, 5.312, 5.312], "r²SCAN": [5.315, 5.315, 5.315], "RPBE": [5.391, 5.391, 5.391]}, "volume_per_atom_Å3": {"PBEsol": 12.49, "r²SCAN": 12.51, "RPBE": 13.05}, "bulk_modulus_GPa": {"PBEsol": 194, "r²SCAN": 197, "RPBE": 171}, "elastic_constants_in_PBEsol_GPa": {"C11": 263, "C12": 160, "C44": 96}}, "structure_in_PBEsol": {"point_group_within_0.04_Å": "m", "in_words": "One Re has 8 Si at 2.36 to 2.58 Å, and lies 0.41 Å from a site of Co, which in the perfect crystal has 8 neighbours at a mean 2.30 Å. The host's other largest moves are Si by 0.37 Å and Si by 0.37 Å.", "nearest_atoms_Å": ["Re 0.00 0.00 0.00", "Si 1.04 1.62 -1.37", "Si 1.04 -1.62 -1.37", "Si 1.04 1.41 1.68", "Si 1.04 -1.41 1.68", "Si -1.70 -1.38 -1.19", "Si -1.70 1.38 -1.19", "Si -1.66 -1.31 1.47", "Si -1.66 1.31 1.47"]}, "Bader_charges_and_volumes_in_PBEsol": "Re -1.30 e and 20.4 Å³; the perfect host's Co -1.17 e and 13.5 Å³; the perfect host's Si +0.58 e and 12.0 Å³", "elastic_dipole_eV": {"PBEsol": [7.5, 13.6, 13.6, 0.0, 3.0, 0.0], "r²SCAN": [6.6, 12.9, 15.6, 0.0, 3.5, 0.0], "RPBE": [6.5, 11.8, 13.1, 0.0, 2.9, 0.0]}, "relaxation_volume_Å3": {"PBEsol": 9.5, "r²SCAN": 9.5, "RPBE": 9.8}, "slopes_of_the_formation_energy": {"meV_per_%_of_biaxial_strain": {"(0 0 1)": {"PBEsol": -45, "r²SCAN": -7, "RPBE": -19}, "(0 1 0)": {"PBEsol": -44, "r²SCAN": -68, "RPBE": -48}, "(1 0 0)": {"PBEsol": -181, "r²SCAN": -205, "RPBE": -167}}, "meV_per_%_of_strain_under_uniaxial_stress": {"[1 0 0]": {"PBEsol": 29, "r²SCAN": 41, "RPBE": 31}, "[0 1 0]": {"PBEsol": -57, "r²SCAN": -45, "RPBE": -43}, "[0 0 1]": {"PBEsol": -56, "r²SCAN": -83, "RPBE": -60}}}, "agreement_of_the_methods": "Each of the defect's volumes and slopes has 3 methods. Of the 7 that aren't close to zero, they agree on every sign, and their range is a median 30% of the largest size.", "series_in_PBEsol": {"hydrostatic_pressure": {"volume_change_%": [-1.5, 0.0, 1.5], "pressure_GPa": [3.02, 0.0, -2.81], "defect": {"change_in_formation_energy_meV": [177, 0, -170], "mean_distance_from_Re_to_its_8_nearest_Si_Å": [2.453, 2.463, 2.473]}}, "biaxial_strain_on_(0 0 1)_unless_another_is_named": {"strain_%": [-2.0, -1.0, 0.0, 1.0, 2.0], "stress_GPa": [-4.57, -2.27, 0.0, 2.28, 4.63], "volume_change_per_unit_strain": 0.78, "defect": {"plane": ["(0 1 0)", "(0 1 0)", null, "(1 0 0)", "(1 0 0)"], "change_in_formation_energy_meV": [-37, -4, 0, -187, -374], "mean_distance_from_Re_to_its_8_nearest_Si_Å": [2.444, 2.45, 2.463, 2.475, 2.485]}}, "uniaxial_stress_along_[1 0 0]_unless_another_is_named": {"strain_%": [-1.0, 0.0, 1.0], "stress_GPa": [-1.47, 0.0, 1.36], "volume_change_per_unit_strain": 0.24, "defect": {"direction": ["[1 0 0]", null, "[0 1 0]"], "change_in_formation_energy_meV": [-35, 0, -82], "mean_distance_from_Re_to_its_8_nearest_Si_Å": [2.466, 2.463, 2.458]}}}, "run_times": ["PBEsol relaxation, in the DFT code (96 atoms): 57 s on 16 vCPUs (Intel Xeon).", "PBEsol relaxation and search for lower states of the perfect supercell, in the DFT code (96 atoms): 55 s on 16 vCPUs (AMD EPYC).", "PBEsol relaxation and search for lower states, in the DFT code, 2 runs (96 atoms): 829 to 1,300 s each on 16 vCPUs (Intel Xeon).", "PBEsol relaxations and searches for lower states under strain of the perfect supercell, in the DFT code, 5 runs (96 atoms): 101 to 1,137 s each on 16 vCPUs (AMD EPYC, Intel Xeon).", "PBEsol relaxations and searches for lower states under strain, in the DFT code, in which at least one calculation stopped for want of memory, 3 runs (96 atoms): 282 to 677 s each on 16 vCPUs (AMD EPYC, Intel Xeon).", "PBEsol relaxations and searches for lower states under strain, in the DFT code, 3 runs (96 atoms): 1,228 to 2,081 s each on 32 vCPUs (AMD EPYC, Intel Xeon).", "r²SCAN relaxation and search for lower states of the perfect supercell, in the DFT code (96 atoms): 144 s on 16 vCPUs (AMD EPYC).", "r²SCAN relaxation and search for lower states, in the DFT code, in which at least one calculation stopped for want of memory (96 atoms): 1,431 s on 16 vCPUs (Intel Xeon).", "r²SCAN relaxation and search for lower states, in the DFT code (96 atoms): 2,772 s on 32 vCPUs (Intel Xeon).", "RPBE relaxation and search for lower states of the perfect supercell, in the DFT code (96 atoms): 84 s on 16 vCPUs (AMD EPYC).", "RPBE relaxation and search for lower states, in the DFT code, in which at least one calculation stopped for want of memory (96 atoms): 683 s on 16 vCPUs (Intel Xeon).", "RPBE relaxation and search for lower states, in the DFT code (96 atoms): 467 s on 32 vCPUs (AMD EPYC)."]}